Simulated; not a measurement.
{"formula": "C4H7N7O4", "space_group": "P-1", "property": "relaxed structure and formation energy", "method": {"name": "r²SCAN+rVV10", "program": "dft", "known_error": "On molecular and organic crystals with hydrogen in our tests, none with a Hubbard U, it put 14 formation energies 0.1 eV per atom below their measured enthalpies, and made volumes 5% too small, on average. Its competing phases and elements may have used any of our builds. Put on one zero, their energies agreed within 0.13 meV per atom in nine of ten, but about one magnetic run in fifty ended in another state."}, "notes": ["The hull is built from a list of measured and predicted phases of these elements, in the same method. Most of those were relaxed by a learned potential and then loosely by DFT, which in a few left the potential's cell as it was.", "The formation energy leaves out zero-point energy, which matters with so much hydrogen, and in our tests those of compounds rich in N–H bonds lay 0.06 to 0.19 eV per atom below their measured enthalpies.", "The cohesive energy is relative to free atoms, and not to free molecules.", "An organic compound can lie far above the hull and still keep, since its bonds change only over high barriers.", "The groups are judged by their atoms' distances, and leave out bonds to metals.", "A label such as C1 counts that element's sites, in the structure's order.", "The formation energy is relative to graphite, H₂ molecules, O₂ molecules and N₂ molecules.", "Our list of phases has no other structure of this formula, so none was compared."], "caution": "Some of these results are doubtful; see the notes after them.", "structure": {"cell": {"a": 6.196, "b": 6.568, "c": 10.516, "alpha": 73.35, "beta": 87.86, "gamma": 78.72}, "sites": [["C", "2i", 0.081, 0.3998, 0.1616], ["C", "2i", 0.2137, 0.7579, 0.4986], ["C", "2i", 0.323, 0.8591, 0.2559], ["C", "2i", 0.3891, 0.2343, 0.1246], ["H", "2i", 0.0588, 0.7667, 0.4503], ["H", "2i", 0.1958, 0.8832, 0.5495], ["H", "2i", 0.1784, 0.7957, 0.2433], ["H", "2i", 0.2622, 0.6017, 0.5721], ["H", "2i", 0.3185, 0.9671, 0.8819], ["H", "2i", 0.3428, 0.6985, 0.9794], ["H", "2i", 0.4582, 0.7962, 0.2004], ["O", "2i", 0.0755, 0.2417, 0.8992], ["O", "2i", 0.2782, 0.4743, 0.7996], ["O", "2i", 0.2866, 0.1486, 0.6557], ["O", "2i", 0.3783, 0.2482, 0.4476], ["N", "2i", 0.068, 0.1995, 0.2261], ["N", "2i", 0.1038, 0.4279, 0.8451], ["N", "2i", 0.2691, 0.4348, 0.0988], ["N", "2i", 0.2681, 0.0924, 0.2028], ["N", "2i", 0.378, 0.7878, 0.3959], ["N", "2i", 0.4154, 0.8221, 0.9251], ["N", "2i", 0.4189, 0.2016, 0.5673]], "relaxed_in": "r²SCAN+rVV10", "before_relaxation": {"source": "a measured one from the Crystallography Open Database", "space_group": "P-1", "cell": {"a": 6.303, "b": 6.863, "c": 10.625, "alpha": 72.88, "beta": 87.97, "gamma": 77.54}, "sites": [["C", "2i", 0.0893, 0.3998, 0.1626], ["C", "2i", 0.2222, 0.761, 0.4892], ["C", "2i", 0.3326, 0.8762, 0.2495], ["C", "2i", 0.3924, 0.239, 0.1245], ["H", "2i", 0.093, 0.777, 0.445], ["H", "2i", 0.197, 0.866, 0.535], ["H", "2i", 0.203, 0.823, 0.2369], ["H", "2i", 0.266, 0.632, 0.552], ["H", "2i", 0.329, 0.928, 0.8819], ["H", "2i", 0.353, 0.718, 0.9684], ["H", "2i", 0.454, 0.828, 0.2005], ["O", "2i", 0.0685, 0.25, 0.8956], ["O", "2i", 0.2638, 0.4712, 0.7928], ["O", "2i", 0.2871, 0.1361, 0.6565], ["O", "2i", 0.3747, 0.2516, 0.4516], ["N", "2i", 0.0762, 0.2085, 0.2254], ["N", "2i", 0.0947, 0.4286, 0.8413], ["N", "2i", 0.2721, 0.4343, 0.0988], ["N", "2i", 0.2769, 0.103, 0.2008], ["N", "2i", 0.3858, 0.7986, 0.3893], ["N", "2i", 0.4136, 0.817, 0.9246], ["N", "2i", 0.4157, 0.1951, 0.5709]]}}, "values": {"formation_energy_eV_per_atom": -0.122, "energy_above_hull_meV_per_atom": 484, "cohesive_energy_eV_per_atom": 4.31, "band_gap_eV": 1.91, "gap_is_direct": false, "least_direct_gap_eV": 2.05, "density_g_per_cm3": 1.79, "volume_Å3_per_atom": 9.14, "magnetic_order": "none", "covalent_groups_of_non_metals_per_formula_unit": {"C4H7N7O4": 1}, "dimensions_of_bonding": 0, "is_polar": false, "nearest_neighbours_Å": {"H–N": 1.01, "C–H": 1.09, "O–N": 1.22, "C–N": 1.31, "N–N": 1.35}, "neighbours": {"C1 and C4": "3 N at 1.31 to 1.43 Å", "C2": "3 H at 1.09 Å and 1 N at 1.45 Å", "C3": "2 H at 1.09 Å (110° apart) and 2 N at 1.44 and 1.45 Å (N–C–N 113°)", "H1, H2, H3, H4 and H7": "1 C at 1.09 Å", "H5": "1 N at 1.01 Å, facing 1 O at 2.16 Å (N–H···O 150°)", "H6": "1 N at 1.02 Å, facing 1 N at 1.95 Å (N–H···N 167°)", "O1, O2, O3 and O4": "1 N at 1.22 to 1.24 Å", "N1": "1 C at 1.31 Å and 1 N at 1.35 Å (C–N–N 101°)", "N2": "2 O at 1.22 and 1.24 Å (125° apart) and 1 C at 1.43 Å", "N3": "2 C at 1.34 Å (102° apart)", "N4 and N5": "1 N at 1.35 Å and 2 C at 1.38 to 1.45 Å", "N6": "2 H at 1.01 and 1.02 Å (119° apart) and 1 C at 1.33 Å", "N7": "2 O at 1.23 and 1.24 Å and 1 N at 1.35 Å"}, "lowest_mixture_of_other_formulas": [{"formula": "NH4HCO3", "space_group": "Pccn", "share_of_atoms": 0.568, "formation_energy_eV_per_atom": -0.965, "structure_is_from": "the Materials Project"}, {"formula": "N2", "space_group": "P4_2/mnm", "share_of_atoms": 0.25, "formation_energy_eV_per_atom": -0.047, "structure_is_from": "the Materials Project"}, {"formula": "C", "share_of_atoms": 0.119}, {"formula": "NH4CH2O2N", "space_group": "Ibam", "share_of_atoms": 0.062, "formation_energy_eV_per_atom": -0.731, "structure_is_from": "the Materials Project"}], "energy_above_that_mixture_meV_per_atom": 484}, "measured": ["Measured at 173 K: a = 6.303 Å, b = 6.863 Å, c = 10.625 Å, α = 72.88°, β = 87.97° and γ = 77.54° (New J. Chem., 2016; COD 7055511). The relaxed volume is 6.2% smaller. In the measured cell, the relaxed fractional coordinates put every atom but H within 0.15 Å of its measured place, and every H within 0.27 Å. A measured place of H is often rough, above all where it was found with X-rays, which hardly see H and put it too near the atom that it is bonded to.", "Measured: volume 9.74 Å³/atom (173 K, diffraction)."], "notes_on_the_results": {"notes": ["DFT reaches this structure both by itself and after a learned potential has taken the relaxation's first steps. No distortion of lower symmetry was looked for, except any that an order of spins or orbitals brings, so the crystal may be unstable against one.", "Its volume ends 6% smaller than in the measured structure from which it began. The calculation leaves out thermal and zero-point expansion.", "The strongest bonds, judged by their lengths, form separate C₄H₇O₄N₇ groups, and the shortest contact between those is H–N at 1.95 Å. Between atoms other than H it is N–N at 2.91 Å.", "The relaxed crystal is itself among the listed phases, and the Materials Project or the COD lists a sample in its space group.", "No moments survive from a start with parallel spins.", "The band gap is indirect, from the zone-boundary point k = (0, 0, 0.5) to a point near k = (0.39, 0.48, 0.2). The least direct gap lies at a point near k = (−0.16, 0.42, 0.55). Here k is in the reciprocal axes of the conventional cell.", "In our tests on crystals of molecules, so narrow a gap in r²SCAN+rVV10 was typically 25 to 40% narrower than HSE06's, which may itself be too narrow."]}, "run_times": {"relaxation_and_ground_state": ["The learned potential PET-MAD, first guess at the structure, which DFT may not use (44 atoms): 32 s on 4 vCPUs (AMD EPYC).", "r²SCAN+rVV10 single point, 2 runs (44 atoms, 24 k-points, spin-polarised): 11 to 12 s each on 16 vCPUs (AMD EPYC).", "r²SCAN+rVV10 relaxation, 4 runs (44 atoms): from 18 s (18 k-points, 9 steps) to 35 s (24 k-points, 17 steps) on 16 vCPUs (AMD EPYC), summing to 97 s.", "r²SCAN+rVV10 single point with band energies, 3 runs (44 atoms, 32 k-points): from 11 s (bands at 15 k-points) to 23 s (bands at 113 k-points) on 16 vCPUs (AMD EPYC), summing to 47 s.", "Together these used 47 vCPU-minutes."]}}